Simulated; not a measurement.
{"material": "perovskite RbTaO₃, stress-free", "wanted": "its permittivity, soft modes and gap, as a capacitor's dielectric", "series": ["perovskite ATaO₃, stress-free: A changes", "perovskite RbMO₃, stress-free: M changes"], "method": "Plane-wave PAW DFT in VASP 6.6.1 (a patched build, r10), at 0 K and without spin, in a neutral periodic cell, Rb₄Ta₄O₁₂. It has a cutoff of 600 eV, mostly the GW potentials, a correction for Pulay stress, and 16 k-points, moved a quarter of a step off Γ. The learned potential PET-MAD searched for distortions from 34 shaken starts, and PBEsol relaxed its lowest minimum. Each functional relaxed the atoms and the lattice itself, and went on downhill wherever a vibration at Γ was unstable, alone or with a strain, whose stiffness was taken from the learned potential. So only distortions with this cell's period were tried. Force constants are by central differences: along all 57 directions in PBEsol, and along the soft and polar ones (5 in r²SCAN+rVV10 and 8 in the LDA) in the others, with PBEsol's between the rest. Optical permittivities and Born charges are by perturbation theory, which VASP doesn't have for meta-GGAs. So each permittivity that is labelled r²SCAN+rVV10 has that functional's structure and forces, but PBEsol's optical part and Born charges on that structure. For fields of 1 MV/cm, the atoms are relaxed at fixed strain under the field's forces on their zero-field Born charges, with the symmetry that the field leaves. Gaps are on a finer mesh through Γ. A hybrid's is for the r²SCAN+rVV10 structure, as PBEsol's gap there plus the hybrid's change from it on a coarse mesh. The dielectric-dependent hybrid is PBE0 with its share of exact exchange set to 1 over PBEsol's mean optical permittivity there. G₀W₀'s gap is likewise PBEsol's plus its change, from PBEsol's orbitals in the primitive cell, with full-frequency screening and the basis extrapolated from cutoffs of 250 and 400 eV.", "definitions": "Permittivities are relative and at fixed strain, for one domain with classical ions at 0 K, and have no part from moving walls, hopping defects or carriers. a, b and c are the conventional axes of the ideal perovskite structure, as this cell deforms them. Where it shears them, values along a, b and c are along the three perpendicular directions that lie nearest to them. A mean is a third of the trace. A numerical range is for every force constant being 0.1 eV/Å² stiffer or softer, and a permittivity is given as over a value where a direction that carries a dipole is too flat to resolve. The permittivity between two fields is the change in electric displacement over the change in field, each applied to the relaxed cell. An axis's soft mode is the lowest transverse vibration that gives at least a tenth of the ions' permittivity along it, or else the one that gives most. Where several give about a tenth, a slight change in the forces can change which that is. A negative frequency is an imaginary one. A polar distortion is one that allows a polarisation which the ions on their ideal sites wouldn't, and may be only a dopant's off-centring. Shifts are from the nearest ideal sites, less the anions' mean shift. Their polarisation has no part from the electrons, and includes that of the atoms that move around a dopant or vacancy, which isn't ferroelectricity. Space groups hold within 0.012 Å, and coordinations are Hoppe's effective ones. A cell's framework is the bonds of the cations on Ta's sites, up to 1.3 times each one's mean length. The cell counts as its phase while it keeps most of the ideal framework's bonds, gains few others, and keeps roughly its shape, so it may be tilted, distorted, or rebuilt around a dopant.", "known_errors": ["Against measurements, where the first method is judged by marks that were set beforehand. In these checks alone, a cell with any polar distortion counts as having a 1/ε of 0, since none of the measured crystals is ferroelectric.", "1/ε of titanates and KTaO₃ at room temperature, in r²SCAN+rVV10, PBEsol and the LDA: 5 values are off by a mean 46%, 61% and 32%, or with signs −43%, −61% and −12% (mark 20%). That misses. Scored again afterwards, with each polar cell's own permittivity: 5 values are off by a mean 36%, 42% and 32%, or with signs −33%, −41% and −12%.", "1/ε of rutile, titanates and BaZrO₃ under 50 K, in r²SCAN+rVV10, PBEsol and the LDA: 6 values are off by a mean 32%, 49% and 31%, or with signs −27%, −49% and −2.7% (mark 20%). That misses.", "1/ε between undoped oxides or their axes, in r²SCAN+rVV10, PBEsol and the LDA: 20 changes are off by 23%, 24% and 26% of their mean size (mark 50%); the sign is right in 20, 20 and 20 of 20 (mark 80%). That passes. Scored again afterwards, with each polar cell's own permittivity: 20 changes are off by 24%, 26% and 26% of their mean size; the sign is right in 20, 19 and 20 of 20.", "Whether a crystal, alloy or strained film is ferroelectric when cold, in r²SCAN+rVV10, PBEsol and the LDA: it's right in 17, 15 and 17 of 19 (mark 80%). That passes.", "SrTiO₃'s permittivity between ±1 MV/cm at room temperature, from a fit that is probably extrapolated, and which of two directions in rutile a field lowers more, in r²SCAN+rVV10, PBEsol and the LDA: 1 value is off by 39%, 54% and 17%, or with signs 39%, 54% and 17% (mark 30%); the sign is right in 1, 1 and 1 of 1 (mark 100%). That misses.", "Undoped oxides' soft modes at room temperature, in r²SCAN+rVV10, PBEsol and the LDA: 11 values are off by a mean 17%, 27% and 15%, or with signs −14%, −27% and −9% (mark 15%). That misses.", "Undoped oxides' lattice constants at room temperature, in r²SCAN+rVV10, PBEsol and the LDA: 12 values are off by a mean 0.2%, 0.3% and 1.2%, or with signs −0.2%, −0.3% and −1.2% (mark 0.5%). That passes.", "Undoped oxides' optical permittivity, which for the first method is PBEsol's on its structure, in r²SCAN+rVV10, PBEsol and the LDA: 7 values are off by a mean 15%, 16% and 15%, or with signs 15%, 16% and 15% (mark 10%). That misses.", "Undoped oxides' gaps, mostly optical ones, in HSE06, the dielectric-dependent hybrid, r²SCAN+rVV10, PBEsol and the LDA: 18 values are off by a mean 8%, 6%, 29%, 42% and 40%, or with signs −2.6%, 3.0%, −29%, −42% and −40% (mark 10%); 11 changes are off by 38%, 20%, 38%, 48% and 43% of their mean size (mark 50%); the sign is right in 10, 11, 10, 9 and 10 of 11 (mark 80%). That passes.", "A ferroelectric cell's permittivity is that of one frozen domain. So a dopant or strain that makes it more polar can lower it here, and yet raise it at room temperature, by bringing the Curie point nearer. No such permittivity has a check against measurements.", "A finer k-mesh moved a soft mode's force constant by up to 0.1 eV/Å² in rutile, anatase and SrTiO₃, which is about 3% of a permittivity of 100, and 30% of one of 1,000. Equivalent axes can differ by as much. Four cases were repeated whole on finer meshes, which moved their gaps by under 1%.", "In the first 63 repeats in Quantum ESPRESSO, with other potentials, PBEsol's 1/ε differed by a median 3%. Soft crystals differed more: KTaO₃'s permittivity was about 330 here and 2,500 there, and BaO's 109 and 75.", "The learned potential slightly favours polar forms. Of the first 135 cells that were searched again from another seed, two ended lower, by 1 and 4 meV per formula unit. "], "doubts": ["Some of these results are doubtful; see the notes after them."], "optical_permittivity_along_a_b_c": {"LDA": [5.75, 5.75, 5.75]}, "its_share_of_the_ions'_permittivity": {"LDA": [0.98, 0.98, 0.98]}, "gap_eV": {"LDA": 2.02, "HSE06": 3.6, "dielectric-dependent hybrid": 3.77, "G₀W₀": 3.84}, "dielectric-dependent_hybrid's_share_of_exact_exchange": 0.182, "space_group": {"r²SCAN+rVV10": "Amm2, with a polar distortion", "PBEsol": "Amm2, with a polar distortion", "LDA": "Pm-3m"}, "a_b_c_A": {"LDA": [3.996, 3.996, 3.996]}, "angles_deg": {"LDA": [90.0, 90.0, 90.0]}, "volume_per_formula_unit_A3": {"LDA": 63.8}, "notes_on_the_results": {"doubts": ["In r²SCAN+rVV10, PBEsol and the LDA a vibration that carries a dipole is so soft that the static permittivity along b (the most polarisable axis in PBEsol) is uncertain by more than 20%.", "The functionals differ more than twofold on the static permittivity along b (the most polarisable axis in PBEsol).", "The cell has a polar distortion in r²SCAN+rVV10 and PBEsol but not in the LDA, so their static permittivities lie on opposite sides of a polar instability.", "In r²SCAN+rVV10 and PBEsol the cell is polar, so its permittivity may be a frozen ferroelectric's, and far from that at room temperature.", "In PBEsol a vibration is so flat that the space group, and the directions of any tilts or polarisation, aren't settled."]}, "run_times": ["a search with the learned potential PET-MAD, 4 runs (10 to 20 atoms): 38 to 133 s each on 16 vCPUs (AMD EPYC).", "PBEsol relaxation in VASP, 9 runs (10 to 20 atoms): 49 to 1,151 s each on 16 vCPUs (AMD EPYC, Intel Xeon).", "PBEsol forces on displaced atoms in VASP, 2 runs (20 atoms): 754 to 763 s each on 16 vCPUs (AMD EPYC).", "r²SCAN+rVV10 relaxation in VASP, 5 runs (10 to 20 atoms): 292 to 1,422 s each on 16 vCPUs (AMD EPYC).", "PBEsol permittivity and Born charges by perturbation theory in VASP, 2 runs (20 atoms): 674 to 890 s each on 16 vCPUs (AMD EPYC).", "r²SCAN+rVV10 forces on displaced atoms in VASP, 2 runs (20 atoms): 588 to 729 s each on 16 vCPUs (AMD EPYC).", "r²SCAN+rVV10 relaxation under constant forces in VASP, 2 runs (20 atoms): 908 to 1,383 s each on 16 vCPUs (AMD EPYC).", "r²SCAN+rVV10 levels on a fine mesh in VASP (20 atoms): 467 s on 16 vCPUs (AMD EPYC).", "PBEsol relaxation under constant forces in VASP (20 atoms): 454 s on 16 vCPUs (AMD EPYC).", "PBEsol levels on a fine mesh in VASP, 5 runs (10 to 20 atoms): 98 to 218 s each on 16 vCPUs (AMD EPYC, Intel Xeon).", "LDA relaxation in VASP, 4 runs (10 to 20 atoms): 56 to 700 s each on 16 vCPUs (AMD EPYC).", "LDA forces on displaced atoms in VASP (20 atoms): 296 s on 16 vCPUs (AMD EPYC).", "LDA permittivity and Born charges by perturbation theory in VASP (20 atoms): 632 s on 16 vCPUs (AMD EPYC).", "LDA relaxation under constant forces in VASP (20 atoms): 342 s on 16 vCPUs (AMD EPYC).", "LDA levels on a fine mesh in VASP (20 atoms): 182 s on 16 vCPUs (AMD EPYC).", "HSE06 single point in VASP, 4 runs (10 to 20 atoms): 570 to 1,329 s each on 32 vCPUs (AMD EPYC).", "dielectric-dependent hybrid single point in VASP (20 atoms): 380 s on 32 vCPUs (AMD EPYC).", "PBEsol levels corrected by G₀W₀ in VASP (5 atoms): 1,141 s on 32 vCPUs (AMD EPYC)."]}